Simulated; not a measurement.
{"formula": "Ba3SrMg8", "space_group": "R3m", "property": "Bader charges", "method": {"name": "r²SCAN, with Bader's analysis of the density", "program": "our DFT code", "known_error": "In our tests on over 100 crystals, our DFT code's and VASP's mean charges of an element differed by 0.01 e in the median, and by about 0.3 e at most, in perchlorates, where our DFT code's match a calculation with all the electrons."}, "notes": ["Sites are numbered by element in the order of the structure's list, and are given only where an element's atoms differ by 0.05 e or more.", "A Bader charge is not an oxidation state: in a salt it's usually smaller, and in an alloy it also counts how the atoms share the space.", "Our own script averages the atoms' charges, and gives any maximum of the density on a bond between two like atoms of a non-metal or metalloid to those atoms.", "Electrons between the atoms, as in an electride, count as an atom's unless the density has a maximum there."], "caution": "The crystal's structure or ground state is in some doubt; see the notes after the results.", "structure": {"cell": {"a": 6.577, "c": 32.207}, "sites": [["Ba", "3a", 0, 0, 0], ["Ba", "3a", 0, 0, 0.1251], ["Ba", "3a", 0, 0, 0.5], ["Sr", "3a", 0, 0, 0.6247], ["Mg", "3a", 0, 0, 0.312], ["Mg", "3a", 0, 0, 0.813], ["Mg", "9b", 0.1656, 0.8344, 0.8967], ["Mg", "9b", 0.1681, 0.8319, 0.3948]], "relaxed_in": "r²SCAN", "starting_structure": "a calculated one from the Alexandria database"}, "values": {"mean_charges_e": {"Ba": 0.92, "Sr": 1.2, "Mg": -0.5}, "charges_of_unlike_sites_e": {"Mg1": -0.54, "Mg2": -0.46, "Mg3": -0.5, "Mg4": -0.49}, "mean_basin_volumes_Å3": {"Ba": 34.0, "Sr": 25.2, "Mg": 34.4}}, "ground_state": {"method": "r²SCAN", "program": "our DFT code", "energy_above_hull_meV_per_atom": 13, "magnetic_order": "none"}, "notes_on_the_results": {"notes": ["The remaining notes are on the crystal's structure and ground state.", "Another structure of this formula, one built by analogy with a form of Li₈Ba₃Sr, in space group P3m1, lies 8 meV per atom below the crystal."]}, "run_times": {"this_property": ["Our DFT code, r²SCAN single point with Bader charges (12 atoms, 256 k-points): 35 s on 4 vCPUs (AMD EPYC)."]}}